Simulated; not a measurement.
{"material": "SrGe on H-terminated diamond(110)", "family": "contacts to diamond", "design": {"semiconductor": "diamond", "face": "(110)", "contact": "SrGe", "termination": "H"}, "name": "SrGe on H-terminated diamond(110)", "semiconductor": "diamond", "semiconductor_face": "(110)", "contact": "SrGe", "contact_structure": "relaxed from COD 2311053", "contact_space_group": "Cmcm", "spin": "none, so any magnetic order is left out", "terminating_element": "H", "segregated_element": null, "method": "Periodic cells of alternating semiconductor and contact, each with two interfaces and its own orientation of the contact, which takes the strain. The learned potential PET-MAD chose each cell's endings and arrangement. Our DFT code then relaxed all but the semiconductor's middle in r²SCAN (PAW, 480 eV). A barrier joins r²SCAN's Fermi level to the bulk's HSE06 band edges through the electrostatic potential in that middle, with spin–orbit coupling in the valence edge. It and the interface energy are means of the cell's two interfaces. The interface energy is against the bulk semiconductor and the strained contact, whose strain energy is the learned potential's, at the chemical potentials given, which are in the middle of any range that is left free, and against the pure element for any added atoms. That with no reservoir has each cell at the potentials that favour it least, of those that the two crystals allow. A relaxation has settled once its forces are under 0.12 eV/Å and the next step promises under 0.03 eV, or once they are under 0.35 eV/Å and two steps have gained under 0.03 eV.", "check_against_measurements": {"summary": "This method failed its comparison with measurements on such contacts. Against published hole barriers of 38 contacts on bare or terminated diamond, it was 0.62 eV off (root mean square), and 0.31 eV too high on average. The difference between two contacts or terminations was 0.66 eV off, which ties with the 0.67 eV of predicting none. Compounds and interface energies are unchecked. That comparison came before terminated faces were made to keep their order, and a rerun of most of those cases was no better. The calculated gap is 5.30 eV, against a measured 5.47 (as quoted by Baumann and Nemanich, Journal of Applied Physics 83, 2072, 1998). So these values are this method's, and aren't known to be a real contact's.", "properties": {}}, "notes": ["the interface energy includes the added atoms' binding, against their own gas or crystal, so it can be negative", "every interface is clean and at 0 K; the search lets the outer 3 to 4 Å of each crystal mix, which for a reactive metal can take up most or all of the contact, as that may be only 11 Å thick", "the search is short and can miss the lowest arrangement, and the barriers have no image lowering or band bending", "the k-mesh is shifted to leave out the zone's centre, so states at a band's very edge aren't sampled; a negative barrier means that the Fermi level lies in the band, and its size is rough", "VASP supplied the band edges' small steps from the k-mesh to the true extrema, and the spin–orbit shift", "each face has one terminating atom for each of its outer atoms, and the search favoured arrangements that keep that layer on it under the contact"], "electron_barrier_eV": 3.3, "hole_barrier_eV": 2.0, "hse06_band_gap_eV": 5.3, "interface_energy_J_per_m2": -0.09, "interface_energy_with_no_reservoir_J_per_m2": 0.12, "values_are": "means over the cells", "cells_without_a_result": 0, "barrier_standard_error_eV": 0.3, "barrier_standard_error_is": "from these cells' scatter", "chemical_potentials_against_the_elements_eV": {"C": 0.0, "Sr": -0.73, "Ge": -0.73}, "cells": [{"contact_face": "(021)", "contact_strains_percent": [4.2, 0.8], "area_angstrom2": 35.9, "formula": "C120H16Ge6Sr8", "electron_barrier_eV": 3.43, "hole_barrier_eV": 1.86, "interface_energy_J_per_m2": -0.16, "rough_electron_barriers_at_the_semiconductors_upper_and_lower_faces_from_the_field_in_its_middle_eV": [3.28, 3.59], "k_mesh": [6, 4, 1], "largest_force_eV_per_angstrom": 0.113, "relaxation_settled": true, "thickest_mixed_layer_angstrom": 0.0, "contact_atoms": 14, "contact_atoms_over_3.6_angstrom_from_the_semiconductors": 14, "structure_from_the_learned_potential": {"lattice_angstrom": [[-5.035, 0.0, 0.0], [-2.518, -7.121, 0.0], [-1.565, 0.86, 33.623]], "species": ["Ge", "Sr", "Sr", "H", "H", "H", "H", "H", "H", "H", "H", "C", "C", "C", "C", "C", "C", "C", "C", "C", "C", "C", "C", "C", "C", "C", "C", "C", "C", "C", "C", "C", "C", "C", "C", "C", "C", "C", "C", "C", "C", "C", "C", "C", "C", "C", "C", "C", "C", "C", "C", "C", "C", "C", "C", "C", "C", "C", "C", "C", "C", "C", "C", "C", "C", "C", "C", "C", "C", "C", "C", "C", "C", "C", "C", "C", "C", "C", "C", "C", "C", "C", "C", "C", "C", "C", "C", "C", "C", "C", "C", "C", "C", "C", "C", "C", "C", "C", "C", "C", "C", "C", "C", "C", "C", "C", "C", "C", "C", "C", "C", "C", "C", "C", "C", "C", "C", "C", "C", "C", "C", "C", "C", "C", "C", "C", "C", "C", "C", "C", "C", "H", "H", "H", "H", "H", "H", "H", "H", "Sr", "Sr", "Ge", "Ge", "Sr", "Sr", "Ge", "Ge", "Sr", "Sr", "Ge"], "cartesian_positions_angstrom": [[-3.749, -5.2, -12.328], [-1.24, -3.36, -11.32], [-6.27, -7.086, -11.141], [-3.774, -2.089, -9.077], [-3.772, -5.675, -9.081], [-2.543, -4.165, -9.067], [-5.004, -4.16, -9.066], [-1.258, -2.064, -9.068], [-6.298, -5.619, -9.05], [-5.08, -0.612, -9.057], [-2.483, -0.621, -9.049], [-1.259, -2.694, -8.155], [-3.772, -2.693, -8.149], [-6.295, -6.264, -8.149], [-3.776, -6.248, -8.149], [-5.034, -3.544, -8.151], [-2.516, -3.548, -8.153], [-2.526, -7.108, -8.146], [-5.029, -7.106, -8.145], [-3.777, -1.78, -6.923], [-6.296, -5.343, -6.917], [-5.034, -0.902, -6.915], [-5.04, -4.456, -6.916], [-2.519, -0.903, -6.917], [-2.519, -4.462, -6.92], [-1.259, -1.779, -6.921], [-3.782, -5.339, -6.92], [-2.515, -7.126, -5.661], [-5.036, -3.558, -5.662], [-2.52, -0.004, -5.661], [-2.519, -3.567, -5.663], [-6.295, -6.237, -5.662], [-3.775, -2.672, -5.66], [-3.775, -6.236, -5.664], [-1.263, -2.673, -5.661], [-5.036, -0.895, -4.404], [-5.033, -4.454, -4.406], [-2.521, -0.894, -4.403], [-3.775, -5.343, -4.407], [-2.514, -4.457, -4.404], [-6.29, -5.344, -4.409], [-3.778, -1.779, -4.405], [-1.261, -1.778, -4.404], [-5.036, -3.561, -3.147], [-6.294, -6.231, -3.147], [-2.518, -3.561, -3.147], [-3.777, -6.231, -3.147], [-2.518, 0.0, -3.147], [-3.777, -2.67, -3.147], [0.0, 0.0, -3.147], [-1.259, -2.67, -3.147], [-3.777, -1.78, -1.888], [-5.036, -4.451, -1.888], [-1.259, -1.78, -1.888], [-2.518, -4.451, -1.888], [-3.777, -5.341, -1.888], [-2.518, -0.89, -1.888], [-6.294, -5.341, -1.888], [-5.036, -0.89, -1.888], [-2.518, 0.0, -0.629], [-3.777, -2.67, -0.629], [0.0, 0.0, -0.629], [-1.259, -2.67, -0.629], [-2.518, -3.561, -0.629], [-3.777, -6.231, -0.629], [-5.036, -3.561, -0.629], [-6.294, -6.231, -0.629], [-3.777, -5.341, 0.629], [-2.518, -0.89, 0.629], [-6.294, -5.341, 0.629], [-5.036, -0.89, 0.629], [-1.259, -1.78, 0.629], [-2.518, -4.451, 0.629], [-3.777, -1.78, 0.629], [-5.036, -4.451, 0.629], [-2.518, -3.561, 1.888], [-3.777, -6.231, 1.888], [-5.036, -3.561, 1.888], [-6.294, -6.231, 1.888], [0.0, 0.0, 1.888], [-1.259, -2.67, 1.888], [-2.518, 0.0, 1.888], [-3.777, -2.67, 1.888], [-1.259, -1.78, 3.147], [-2.518, -4.451, 3.147], [-3.777, -1.78, 3.147], [-5.036, -4.451, 3.147], [-6.294, -5.341, 3.147], [-5.036, -0.89, 3.147], [-3.777, -5.341, 3.147], [-2.518, -0.89, 3.147], [-5.036, -3.557, 4.407], [-3.775, -2.67, 4.407], [-1.261, -2.669, 4.406], [-6.292, -6.235, 4.405], [-7.552, -7.119, 4.404], [-2.518, -3.561, 4.408], [-3.776, -6.233, 4.405], [-5.033, -7.121, 4.406], [-1.256, -1.782, 5.667], [-5.038, -4.451, 5.664], [-5.033, -0.887, 5.662], [-3.777, -1.782, 5.668], [-2.518, -0.892, 5.662], [-2.519, -4.455, 5.666], [-6.295, -5.345, 5.664], [-3.78, -5.344, 5.665], [-1.261, -2.672, 6.926], [-5.037, -3.562, 6.923], [-3.78, -6.231, 6.926], [-6.293, -6.233, 6.925], [-5.037, -0.001, 6.925], [-2.518, -0.005, 6.923], [-3.778, -2.672, 6.925], [-2.52, -3.565, 6.924], [-1.259, -1.774, 8.182], [-3.78, -5.337, 8.185], [-5.039, -4.459, 8.176], [-6.3, -5.336, 8.183], [-2.519, -0.894, 8.185], [-3.779, -1.775, 8.182], [-5.036, -0.893, 8.188], [-2.523, -4.455, 8.186], [-5.037, -3.541, 9.404], [-3.775, -6.246, 9.418], [-2.519, -7.098, 9.411], [-2.523, -3.544, 9.415], [-5.033, -7.098, 9.415], [-1.264, -2.696, 9.405], [-3.778, -2.69, 9.412], [-6.296, -6.252, 9.414], [-5.029, -4.195, 10.296], [-1.298, -2.055, 10.306], [-2.504, -0.616, 10.321], [-3.76, -5.635, 10.334], [-6.32, -5.629, 10.325], [-2.532, -4.137, 10.338], [-3.767, -2.071, 10.327], [-5.038, -0.571, 10.342], [-5.299, -2.902, 12.507], [-5.297, -6.671, 12.69], [-2.792, -4.816, 13.692], [-2.78, -2.248, 14.46], [-0.268, -0.381, 15.767], [-5.31, -4.178, 15.907], [-2.795, -2.289, 17.113], [-5.311, -6.882, 17.872], [-2.793, -4.989, 19.079], [-5.315, -1.66, 19.224], [-5.318, -6.919, 20.524]]}, "structure_relaxed_in_r2scan": {"lattice_angstrom": [[-5.035, 0.0, 0.0], [-2.518, -7.121, 0.0], [-1.511, 0.665, 35.129]], "species": ["Ge", "Sr", "Sr", "H", "H", "H", "H", "H", "H", "H", "H", "C", "C", "C", "C", "C", "C", "C", "C", "C", "C", "C", "C", "C", "C", "C", "C", "C", "C", "C", "C", "C", "C", "C", "C", "C", "C", "C", "C", "C", "C", "C", "C", "C", "C", "C", "C", "C", "C", "C", "C", "C", "C", "C", "C", "C", "C", "C", "C", "C", "C", "C", "C", "C", "C", "C", "C", "C", "C", "C", "C", "C", "C", "C", "C", "C", "C", "C", "C", "C", "C", "C", "C", "C", "C", "C", "C", "C", "C", "C", "C", "C", "C", "C", "C", "C", "C", "C", "C", "C", "C", "C", "C", "C", "C", "C", "C", "C", "C", "C", "C", "C", "C", "C", "C", "C", "C", "C", "C", "C", "C", "C", "C", "C", "C", "C", "C", "C", "C", "C", "C", "H", "H", "H", "H", "H", "H", "H", "H", "Sr", "Sr", "Ge", "Ge", "Sr", "Sr", "Ge", "Ge", "Sr", "Sr", "Ge"], "cartesian_positions_angstrom": [[-3.781, -4.99, -13.274], [-1.251, -3.086, -12.335], [-6.297, -6.861, -12.143], [-3.778, -2.098, -9.08], [-3.774, -5.653, -9.076], [-2.527, -4.131, -9.075], [-5.026, -4.132, -9.078], [-1.258, -2.09, -9.076], [-6.293, -5.65, -9.072], [-5.035, -0.58, -9.073], [-2.515, -0.578, -9.073], [-1.259, -2.688, -8.157], [-3.777, -2.686, -8.156], [-6.293, -6.252, -8.155], [-3.774, -6.246, -8.158], [-5.035, -3.541, -8.156], [-2.519, -3.54, -8.153], [-2.518, -7.102, -8.155], [-5.032, -7.101, -8.153], [-3.776, -1.776, -6.926], [-6.292, -5.336, -6.925], [-5.035, -0.894, -6.924], [-5.034, -4.453, -6.926], [-2.517, -0.894, -6.924], [-2.516, -4.455, -6.925], [-1.258, -1.776, -6.927], [-3.776, -5.336, -6.926], [-2.518, -7.122, -5.663], [-5.035, -3.561, -5.663], [-2.517, -0.0, -5.663], [-2.518, -3.56, -5.663], [-6.294, -6.233, -5.664], [-3.776, -2.669, -5.665], [-3.776, -6.23, -5.665], [-1.258, -2.67, -5.665], [-5.034, -0.891, -4.405], [-5.036, -4.452, -4.405], [-2.518, -0.891, -4.405], [-3.776, -5.34, -4.406], [-2.517, -4.452, -4.406], [-6.295, -5.342, -4.407], [-3.776, -1.781, -4.406], [-1.258, -1.78, -4.406], [-5.036, -3.561, -3.147], [-6.294, -6.231, -3.147], [-2.518, -3.561, -3.147], [-3.777, -6.231, -3.147], [-2.518, 0.0, -3.147], [-3.777, -2.67, -3.147], [0.0, 0.0, -3.147], [-1.259, -2.67, -3.147], [-3.777, -1.78, -1.888], [-5.036, -4.451, -1.888], [-1.259, -1.78, -1.888], [-2.518, -4.451, -1.888], [-3.777, -5.341, -1.888], [-2.518, -0.89, -1.888], [-6.294, -5.341, -1.888], [-5.036, -0.89, -1.888], [-2.518, 0.0, -0.629], [-3.777, -2.67, -0.629], [0.0, 0.0, -0.629], [-1.259, -2.67, -0.629], [-2.518, -3.561, -0.629], [-3.777, -6.231, -0.629], [-5.036, -3.561, -0.629], [-6.294, -6.231, -0.629], [-3.777, -5.341, 0.629], [-2.518, -0.89, 0.629], [-6.294, -5.341, 0.629], [-5.036, -0.89, 0.629], [-1.259, -1.78, 0.629], [-2.518, -4.451, 0.629], [-3.777, -1.78, 0.629], [-5.036, -4.451, 0.629], [-2.518, -3.561, 1.888], [-3.777, -6.231, 1.888], [-5.036, -3.561, 1.888], [-6.294, -6.231, 1.888], [0.0, 0.0, 1.888], [-1.259, -2.67, 1.888], [-2.518, 0.0, 1.888], [-3.777, -2.67, 1.888], [-1.259, -1.78, 3.147], [-2.518, -4.451, 3.147], [-3.777, -1.78, 3.147], [-5.036, -4.451, 3.147], [-6.294, -5.341, 3.147], [-5.036, -0.89, 3.147], [-3.777, -5.341, 3.147], [-2.518, -0.89, 3.147], [-5.039, -3.562, 4.406], [-3.781, -2.67, 4.404], [-1.262, -2.671, 4.405], [-6.293, -6.231, 4.406], [-7.553, -7.121, 4.405], [-2.521, -3.56, 4.405], [-3.777, -6.23, 4.406], [-5.035, -7.123, 4.407], [-1.261, -1.782, 5.664], [-5.038, -4.451, 5.665], [-5.037, -0.89, 5.664], [-3.778, -1.782, 5.664], [-2.519, -0.892, 5.666], [-2.519, -4.45, 5.663], [-6.297, -5.341, 5.666], [-3.778, -5.34, 5.666], [-1.26, -2.669, 6.924], [-5.038, -3.563, 6.925], [-3.78, -6.231, 6.924], [-6.297, -6.231, 6.924], [-5.038, -0.002, 6.923], [-2.521, -0.001, 6.924], [-3.779, -2.669, 6.924], [-2.52, -3.562, 6.923], [-1.261, -1.778, 8.187], [-3.779, -5.339, 8.186], [-5.039, -4.455, 8.188], [-6.299, -5.34, 8.188], [-2.521, -0.893, 8.187], [-3.78, -1.778, 8.187], [-5.038, -0.892, 8.185], [-2.521, -4.453, 8.187], [-5.039, -3.539, 9.418], [-3.777, -6.25, 9.417], [-2.522, -7.107, 9.416], [-2.522, -3.544, 9.42], [-5.038, -7.099, 9.417], [-1.264, -2.688, 9.418], [-3.778, -2.687, 9.418], [-6.301, -6.252, 9.419], [-5.032, -4.147, 10.334], [-1.267, -2.079, 10.334], [-2.518, -0.579, 10.338], [-3.76, -5.662, 10.342], [-6.318, -5.657, 10.341], [-2.527, -4.13, 10.344], [-3.773, -2.089, 10.34], [-5.043, -0.566, 10.346], [-5.308, -2.932, 12.991], [-5.31, -6.704, 13.175], [-2.78, -4.812, 14.057], [-2.792, -2.26, 15.003], [-0.264, -0.374, 16.185], [-5.302, -4.164, 16.373], [-2.79, -2.271, 17.625], [-5.284, -6.868, 18.292], [-2.772, -4.976, 19.571], [-5.292, -1.64, 19.731], [-5.287, -6.872, 20.92]]}}, {"contact_face": "(110)", "contact_strains_percent": [4.2, -0.3], "area_angstrom2": 26.9, "formula": "C90H12Ge6Sr6", "electron_barrier_eV": 2.72, "hole_barrier_eV": 2.58, "interface_energy_J_per_m2": -0.05, "k_mesh": [6, 4, 1], "largest_force_eV_per_angstrom": 0.227, "relaxation_settled": true, "thickest_mixed_layer_angstrom": 0.0, "contact_atoms": 12, "contact_atoms_over_3.6_angstrom_from_the_semiconductors": 10, "structure_from_the_learned_potential": {"lattice_angstrom": [[2.518, 3.561, 0.0], [-5.035, 3.561, 0.0], [0.668, -1.334, 35.351]], "species": ["Sr", "Ge", "Ge", "Sr", "H", "H", "H", "H", "H", "H", "C", "C", "C", "C", "C", "C", "C", "C", "C", "C", "C", "C", "C", "C", "C", "C", "C", "C", "C", "C", "C", "C", "C", "C", "C", "C", "C", "C", "C", "C", "C", "C", "C", "C", "C", "C", "C", "C", "C", "C", "C", "C", "C", "C", "C", "C", "C", "C", "C", "C", "C", "C", "C", "C", "C", "C", "C", "C", "C", "C", "C", "C", "C", "C", "C", "C", "C", "C", "C", "C", "C", "C", "C", "C", "C", "C", "C", "C", "C", "C", "C", "C", "C", "C", "C", "C", "C", "C", "C", "C", "H", "H", "H", "H", "H", "H", "Sr", "Ge", "Ge", "Sr", "Sr", "Ge", "Ge", "Sr"], "cartesian_positions_angstrom": [[-2.466, 7.065, -14.245], [0.088, 5.26, -12.915], [0.048, 2.623, -12.336], [-2.422, 4.347, -11.164], [-1.254, 1.456, -9.082], [-0.004, 2.994, -9.081], [-2.535, 6.552, -9.08], [-3.828, 5.075, -9.048], [-1.216, 5.07, -9.04], [-2.506, 2.928, -9.037], [1.255, 4.433, -8.155], [-3.786, 4.434, -8.153], [0.004, 3.576, -8.153], [-2.518, 3.587, -8.15], [-0.008, 0.018, -8.149], [-1.251, 4.431, -8.141], [-3.779, 5.344, -6.917], [-1.256, 1.782, -6.922], [-2.519, 6.228, -6.921], [-0.0, 2.67, -6.922], [-2.513, 2.669, -6.916], [-1.257, 5.348, -6.913], [-3.775, 4.451, -5.658], [0.002, -0.004, -5.657], [0.001, 3.558, -5.663], [1.26, 4.448, -5.66], [-1.256, 4.448, -5.659], [-2.516, 3.562, -5.658], [1.259, 1.782, -4.4], [-2.516, 6.23, -4.4], [-1.258, 5.338, -4.403], [0.002, 2.675, -4.402], [-1.256, 1.782, -4.404], [-2.519, 2.67, -4.403], [-2.518, 3.561, -3.147], [-1.259, 4.451, -3.147], [-2.518, 7.121, -3.147], [-3.777, 4.451, -3.147], [0.0, 3.561, -3.147], [-1.259, 0.89, -3.147], [-1.259, 5.341, -1.888], [-2.518, 2.67, -1.888], [-3.777, 5.341, -1.888], [-2.518, 6.231, -1.888], [-1.259, 1.78, -1.888], [0.0, 2.67, -1.888], [-2.518, 3.561, -0.629], [-1.259, 4.451, -0.629], [-2.518, 7.121, -0.629], [-3.777, 4.451, -0.629], [0.0, 3.561, -0.629], [1.259, 4.451, -0.629], [-1.259, 5.341, 0.629], [-2.518, 2.67, 0.629], [-3.777, 5.341, 0.629], [-2.518, 6.231, 0.629], [-1.259, 1.78, 0.629], [0.0, 2.67, 0.629], [-2.518, 3.561, 1.888], [-1.259, 4.451, 1.888], [-2.518, 7.121, 1.888], [-3.777, 4.451, 1.888], [0.0, 3.561, 1.888], [1.259, 4.451, 1.888], [-1.259, 5.341, 3.147], [-2.518, 2.67, 3.147], [-3.777, 5.341, 3.147], [-2.518, 6.231, 3.147], [-1.259, 1.78, 3.147], [0.0, 2.67, 3.147], [1.258, 4.453, 4.404], [-0.005, -0.002, 4.404], [-1.26, 4.452, 4.403], [-2.517, 3.559, 4.402], [-3.779, 4.447, 4.401], [-0.0, 3.562, 4.401], [-2.518, 6.231, 5.66], [0.001, 2.674, 5.658], [-1.258, 1.783, 5.66], [-2.52, 2.671, 5.661], [-3.777, 5.34, 5.658], [-1.261, 5.34, 5.659], [1.256, 4.448, 6.915], [-5.036, 3.563, 6.917], [-0.003, 3.562, 6.916], [-3.777, 4.453, 6.919], [-1.259, 4.453, 6.918], [-2.518, 3.562, 6.918], [-2.513, 6.224, 8.171], [-0.004, 2.665, 8.174], [-1.262, 1.781, 8.175], [1.26, 1.788, 8.177], [-2.519, 2.669, 8.18], [-1.256, 5.34, 8.181], [-3.772, 4.436, 9.403], [-0.011, 3.579, 9.405], [-5.026, 3.58, 9.404], [-1.265, 4.435, 9.415], [-2.52, 3.58, 9.411], [1.258, 4.422, 9.408], [-0.047, 2.934, 10.3], [-1.272, 1.523, 10.292], [-2.473, 6.506, 10.303], [-3.767, 5.029, 10.328], [-1.254, 5.022, 10.34], [-2.533, 3.0, 10.34], [1.128, 3.677, 12.441], [-1.334, 5.411, 13.617], [-1.376, 2.772, 14.182], [-3.861, 4.523, 15.521], [-0.299, 4.673, 16.703], [-2.81, 6.454, 18.018], [-2.839, 3.802, 18.607], [-0.322, 2.019, 19.921]]}, "structure_relaxed_in_r2scan": {"lattice_angstrom": [[2.518, 3.561, 0.0], [-5.035, 3.561, 0.0], [0.624, -1.234, 35.515]], "species": ["Sr", "Ge", "Ge", "Sr", "H", "H", "H", "H", "H", "H", "C", "C", "C", "C", "C", "C", "C", "C", "C", "C", "C", "C", "C", "C", "C", "C", "C", "C", "C", "C", "C", "C", "C", "C", "C", "C", "C", "C", "C", "C", "C", "C", "C", "C", "C", "C", "C", "C", "C", "C", "C", "C", "C", "C", "C", "C", "C", "C", "C", "C", "C", "C", "C", "C", "C", "C", "C", "C", "C", "C", "C", "C", "C", "C", "C", "C", "C", "C", "C", "C", "C", "C", "C", "C", "C", "C", "C", "C", "C", "C", "C", "C", "C", "C", "C", "C", "C", "C", "C", "C", "H", "H", "H", "H", "H", "H", "Sr", "Ge", "Ge", "Sr", "Sr", "Ge", "Ge", "Sr"], "cartesian_positions_angstrom": [[-2.456, 7.018, -14.331], [0.06, 5.232, -13.022], [0.002, 2.605, -12.295], [-2.481, 4.346, -11.313], [-1.257, 1.456, -9.091], [-0.001, 3.002, -9.097], [-2.527, 6.568, -9.09], [-3.82, 5.058, -9.062], [-1.214, 5.054, -9.066], [-2.506, 2.952, -9.053], [1.256, 4.435, -8.165], [-3.78, 4.434, -8.159], [0.004, 3.572, -8.164], [-2.512, 3.586, -8.155], [-0.004, 0.02, -8.156], [-1.248, 4.434, -8.158], [-3.777, 5.345, -6.927], [-1.258, 1.783, -6.932], [-2.519, 6.229, -6.928], [-0.001, 2.669, -6.928], [-2.518, 2.666, -6.926], [-1.26, 5.344, -6.926], [-3.778, 4.452, -5.666], [-0.001, -0.002, -5.667], [-0.001, 3.556, -5.666], [1.257, 4.452, -5.665], [-1.26, 4.449, -5.666], [-2.52, 3.558, -5.664], [1.26, 1.78, -4.406], [-2.518, 6.234, -4.406], [-1.261, 5.34, -4.408], [0.002, 2.672, -4.404], [-1.259, 1.783, -4.406], [-2.521, 2.67, -4.405], [-2.518, 3.561, -3.147], [-1.259, 4.451, -3.147], [-2.518, 7.121, -3.147], [-3.777, 4.451, -3.147], [0.0, 3.561, -3.147], [-1.259, 0.89, -3.147], [-1.259, 5.341, -1.888], [-2.518, 2.67, -1.888], [-3.777, 5.341, -1.888], [-2.518, 6.231, -1.888], [-1.259, 1.78, -1.888], [0.0, 2.67, -1.888], [-2.518, 3.561, -0.629], [-1.259, 4.451, -0.629], [-2.518, 7.121, -0.629], [-3.777, 4.451, -0.629], [0.0, 3.561, -0.629], [1.259, 4.451, -0.629], [-1.259, 5.341, 0.629], [-2.518, 2.67, 0.629], [-3.777, 5.341, 0.629], [-2.518, 6.231, 0.629], [-1.259, 1.78, 0.629], [0.0, 2.67, 0.629], [-2.518, 3.561, 1.888], [-1.259, 4.451, 1.888], [-2.518, 7.121, 1.888], [-3.777, 4.451, 1.888], [0.0, 3.561, 1.888], [1.259, 4.451, 1.888], [-1.259, 5.341, 3.147], [-2.518, 2.67, 3.147], [-3.777, 5.341, 3.147], [-2.518, 6.231, 3.147], [-1.259, 1.78, 3.147], [0.0, 2.67, 3.147], [1.258, 4.449, 4.403], [-0.0, -0.0, 4.405], [-1.26, 4.45, 4.404], [-2.517, 3.559, 4.405], [-3.776, 4.45, 4.405], [-0.001, 3.562, 4.404], [-2.517, 6.229, 5.661], [-0.002, 2.667, 5.659], [-1.262, 1.78, 5.66], [-2.521, 2.67, 5.664], [-3.776, 5.341, 5.663], [-1.259, 5.339, 5.66], [1.257, 4.448, 6.917], [-5.035, 3.56, 6.917], [-0.003, 3.557, 6.917], [-3.777, 4.452, 6.921], [-1.26, 4.453, 6.919], [-2.517, 3.56, 6.92], [-2.516, 6.231, 8.178], [-0.001, 2.664, 8.179], [-1.263, 1.783, 8.176], [1.262, 1.786, 8.182], [-2.52, 2.669, 8.183], [-1.259, 5.345, 8.178], [-3.773, 4.434, 9.41], [-0.011, 3.579, 9.407], [-5.031, 3.577, 9.412], [-1.265, 4.44, 9.411], [-2.518, 3.577, 9.416], [1.255, 4.426, 9.407], [-0.046, 2.961, 10.315], [-1.268, 1.505, 10.302], [-2.476, 6.519, 10.319], [-3.768, 5.015, 10.34], [-1.255, 5.015, 10.341], [-2.529, 3.0, 10.344], [1.216, 3.661, 12.556], [-1.267, 5.403, 13.539], [-1.322, 2.773, 14.264], [-3.839, 4.545, 15.575], [-0.287, 4.701, 16.74], [-2.822, 6.488, 18.069], [-2.845, 3.833, 18.686], [-0.346, 2.06, 20.013]]}}, {"contact_face": "(111)", "contact_strains_percent": [0.1, -5.2], "area_angstrom2": 35.9, "formula": "C112H16Ge10Sr8", "electron_barrier_eV": 3.75, "hole_barrier_eV": 1.55, "interface_energy_J_per_m2": -0.07, "k_mesh": [6, 6, 1], "largest_force_eV_per_angstrom": 0.159, "relaxation_settled": true, "thickest_mixed_layer_angstrom": 0.0, "contact_atoms": 18, "contact_atoms_over_3.6_angstrom_from_the_semiconductors": 16, "structure_from_the_learned_potential": {"lattice_angstrom": [[5.035, 3.561, 0.0], [-5.035, 3.561, 0.0], [-3.463, -1.185, 36.503]], "species": ["Sr", "Ge", "Ge", "Ge", "Sr", "H", "H", "H", "H", "H", "H", "H", "H", "C", "C", "C", "C", "C", "C", "C", "C", "C", "C", "C", "C", "C", "C", "C", "C", "C", "C", "C", "C", "C", "C", "C", "C", "C", "C", "C", "C", "C", "C", "C", "C", "C", "C", "C", "C", "C", "C", "C", "C", "C", "C", "C", "C", "C", "C", "C", "C", "C", "C", "C", "C", "C", "C", "C", "C", "C", "C", "C", "C", "C", "C", "C", "C", "C", "C", "C", "C", "C", "C", "C", "C", "C", "C", "C", "C", "C", "C", "C", "C", "C", "C", "C", "C", "C", "C", "C", "C", "C", "C", "C", "C", "C", "C", "C", "C", "C", "C", "C", "C", "C", "C", "C", "C", "C", "C", "C", "C", "C", "C", "C", "C", "H", "H", "H", "H", "H", "H", "H", "H", "Sr", "Ge", "Ge", "Sr", "Ge", "Ge", "Sr", "Ge", "Sr", "Sr", "Ge", "Ge", "Sr"], "cartesian_positions_angstrom": [[2.38, 2.172, -13.949], [-0.561, 0.887, -13.042], [3.512, 3.378, -10.965], [-1.483, 4.485, -10.97], [0.581, 2.138, -10.245], [-0.009, 6.803, -7.814], [-1.261, 4.77, -7.815], [1.264, 4.769, -7.811], [-2.504, 3.237, -7.813], [2.54, 3.249, -7.804], [-1.278, 1.186, -7.804], [-0.021, 3.282, -7.788], [1.291, 1.164, -7.781], [-0.003, 6.214, -6.892], [-1.257, 5.353, -6.89], [-0.005, 2.651, -6.886], [-1.263, 1.795, -6.892], [1.263, 1.804, -6.885], [-2.518, 2.648, -6.893], [1.256, 5.362, -6.891], [2.527, 2.65, -6.887], [-1.259, 4.443, -5.659], [0.003, 3.565, -5.652], [1.26, 4.448, -5.662], [1.256, 0.881, -5.66], [-0.005, 0.001, -5.661], [-2.518, 3.561, -5.665], [3.772, 4.447, -5.66], [2.515, 3.561, -5.66], [-0.001, 2.662, -4.399], [-1.258, 5.34, -4.403], [-2.517, 2.671, -4.403], [1.262, 5.342, -4.406], [0.001, 6.227, -4.403], [2.519, 2.667, -4.402], [1.261, 1.779, -4.405], [-1.262, 1.78, -4.403], [-2.518, 3.561, -3.147], [1.259, 4.451, -3.147], [0.0, 0.0, -3.147], [-1.259, 4.451, -3.147], [0.0, 3.561, -3.147], [-1.259, 0.89, -3.147], [2.518, 3.561, -3.147], [1.259, 0.89, -3.147], [-1.259, 5.341, -1.888], [-2.518, 2.67, -1.888], [1.259, 1.78, -1.888], [0.0, 6.231, -1.888], [1.259, 5.341, -1.888], [0.0, 2.67, -1.888], [-1.259, 1.78, -1.888], [2.518, 2.67, -1.888], [0.0, 0.0, -0.629], [-1.259, 4.451, -0.629], [2.518, 3.561, -0.629], [1.259, 0.89, -0.629], [-2.518, 3.561, -0.629], [1.259, 4.451, -0.629], [0.0, 3.561, -0.629], [-1.259, 0.89, -0.629], [1.259, 1.78, 0.629], [0.0, 6.231, 0.629], [-1.259, 1.78, 0.629], [2.518, 2.67, 0.629], [-1.259, 5.341, 0.629], [-2.518, 2.67, 0.629], [1.259, 5.341, 0.629], [0.0, 2.67, 0.629], [2.518, 3.561, 1.888], [1.259, 0.89, 1.888], [0.0, 3.561, 1.888], [-1.259, 0.89, 1.888], [0.0, 0.0, 1.888], [-1.259, 4.451, 1.888], [-2.518, 3.561, 1.888], [1.259, 4.451, 1.888], [-1.259, 1.78, 3.147], [2.518, 2.67, 3.147], [1.259, 5.341, 3.147], [0.0, 2.67, 3.147], [1.259, 1.78, 3.147], [0.0, 6.231, 3.147], [-1.259, 5.341, 3.147], [-2.518, 2.67, 3.147], [-1.258, 4.452, 4.405], [-3.778, 4.449, 4.401], [-0.0, -0.001, 4.404], [2.52, 3.559, 4.405], [1.26, 4.447, 4.404], [-0.001, 3.56, 4.407], [3.777, 4.451, 4.405], [-2.517, 3.564, 4.403], [-1.262, 1.785, 5.661], [1.254, 1.778, 5.656], [-0.001, 6.227, 5.658], [-2.521, 2.677, 5.663], [1.259, 5.341, 5.66], [0.001, 2.67, 5.665], [-1.259, 5.339, 5.666], [2.514, 2.664, 5.659], [3.776, 4.453, 6.919], [5.035, 3.561, 6.912], [2.52, 3.558, 6.915], [-2.52, 3.564, 6.924], [1.26, 4.449, 6.918], [1.257, 0.893, 6.915], [-0.003, 3.564, 6.918], [-1.262, 4.453, 6.926], [2.517, 2.668, 8.174], [-0.001, 6.231, 8.172], [-1.253, 1.791, 8.173], [1.256, 5.348, 8.174], [0.007, 2.673, 8.178], [1.26, 1.784, 8.173], [-2.518, 2.666, 8.179], [-1.259, 5.35, 8.18], [2.517, 3.586, 9.401], [1.256, 4.431, 9.397], [0.004, 0.024, 9.397], [-0.003, 3.58, 9.412], [-1.258, 4.442, 9.415], [3.78, 4.434, 9.402], [-3.773, 4.434, 9.401], [-2.515, 3.582, 9.408], [2.491, 2.954, 10.3], [-1.233, 1.506, 10.303], [0.011, 6.544, 10.312], [1.241, 5.032, 10.313], [-0.001, 2.992, 10.334], [1.255, 1.461, 10.322], [-1.248, 5.03, 10.337], [-2.518, 2.988, 10.327], [3.144, 4.005, 12.811], [0.191, 5.249, 13.537], [0.182, 2.79, 13.496], [-2.791, 4.012, 14.639], [-0.716, 6.32, 15.654], [-0.736, 1.722, 15.609], [1.357, 3.975, 16.482], [2.616, 1.94, 19.439], [-0.218, 0.625, 18.493], [0.433, 4.347, 20.582], [-2.475, 3.11, 19.843], [-4.045, 2.216, 23.413], [3.054, 0.961, 24.374]]}, "structure_relaxed_in_r2scan": {"lattice_angstrom": [[5.035, 3.561, 0.0], [-5.035, 3.561, 0.0], [-3.642, -1.42, 36.3]], "species": ["Sr", "Ge", "Ge", "Ge", "Sr", "H", "H", "H", "H", "H", "H", "H", "H", "C", "C", "C", "C", "C", "C", "C", "C", "C", "C", "C", "C", "C", "C", "C", "C", "C", "C", "C", "C", "C", "C", "C", "C", "C", "C", "C", "C", "C", "C", "C", "C", "C", "C", "C", "C", "C", "C", "C", "C", "C", "C", "C", "C", "C", "C", "C", "C", "C", "C", "C", "C", "C", "C", "C", "C", "C", "C", "C", "C", "C", "C", "C", "C", "C", "C", "C", "C", "C", "C", "C", "C", "C", "C", "C", "C", "C", "C", "C", "C", "C", "C", "C", "C", "C", "C", "C", "C", "C", "C", "C", "C", "C", "C", "C", "C", "C", "C", "C", "C", "C", "C", "C", "C", "C", "C", "C", "C", "C", "C", "C", "C", "H", "H", "H", "H", "H", "H", "H", "H", "Sr", "Ge", "Ge", "Sr", "Ge", "Ge", "Sr", "Ge", "Sr", "Sr", "Ge", "Ge", "Sr"], "cartesian_positions_angstrom": [[2.37, 2.123, -13.991], [-0.576, 0.863, -12.964], [3.351, 3.357, -11.005], [-1.676, 4.45, -10.999], [0.482, 2.125, -10.164], [-0.012, 6.789, -7.828], [-1.264, 4.779, -7.825], [1.262, 4.778, -7.826], [-2.512, 3.242, -7.824], [2.537, 3.246, -7.821], [-1.281, 1.194, -7.817], [-0.017, 3.285, -7.794], [1.287, 1.172, -7.793], [-0.001, 6.212, -6.9], [-1.258, 5.357, -6.899], [-0.003, 2.65, -6.898], [-1.263, 1.796, -6.902], [1.263, 1.804, -6.895], [-2.518, 2.656, -6.902], [1.26, 5.361, -6.901], [2.523, 2.656, -6.899], [-1.259, 4.447, -5.668], [0.001, 3.564, -5.666], [1.26, 4.449, -5.67], [1.258, 0.888, -5.665], [-0.0, 0.002, -5.669], [-2.518, 3.564, -5.668], [3.777, 4.448, -5.668], [2.518, 3.564, -5.667], [-0.001, 2.67, -4.405], [-1.258, 5.339, -4.406], [-2.518, 2.672, -4.406], [1.259, 5.34, -4.406], [-0.0, 6.232, -4.406], [2.519, 2.672, -4.406], [1.26, 1.781, -4.405], [-1.26, 1.778, -4.406], [-2.518, 3.561, -3.147], [1.259, 4.451, -3.147], [0.0, 0.0, -3.147], [-1.259, 4.451, -3.147], [0.0, 3.561, -3.147], [-1.259, 0.89, -3.147], [2.518, 3.561, -3.147], [1.259, 0.89, -3.147], [-1.259, 5.341, -1.888], [-2.518, 2.67, -1.888], [1.259, 1.78, -1.888], [0.0, 6.231, -1.888], [1.259, 5.341, -1.888], [0.0, 2.67, -1.888], [-1.259, 1.78, -1.888], [2.518, 2.67, -1.888], [0.0, 0.0, -0.629], [-1.259, 4.451, -0.629], [2.518, 3.561, -0.629], [1.259, 0.89, -0.629], [-2.518, 3.561, -0.629], [1.259, 4.451, -0.629], [0.0, 3.561, -0.629], [-1.259, 0.89, -0.629], [1.259, 1.78, 0.629], [0.0, 6.231, 0.629], [-1.259, 1.78, 0.629], [2.518, 2.67, 0.629], [-1.259, 5.341, 0.629], [-2.518, 2.67, 0.629], [1.259, 5.341, 0.629], [0.0, 2.67, 0.629], [2.518, 3.561, 1.888], [1.259, 0.89, 1.888], [0.0, 3.561, 1.888], [-1.259, 0.89, 1.888], [0.0, 0.0, 1.888], [-1.259, 4.451, 1.888], [-2.518, 3.561, 1.888], [1.259, 4.451, 1.888], [-1.259, 1.78, 3.147], [2.518, 2.67, 3.147], [1.259, 5.341, 3.147], [0.0, 2.67, 3.147], [1.259, 1.78, 3.147], [0.0, 6.231, 3.147], [-1.259, 5.341, 3.147], [-2.518, 2.67, 3.147], [-1.26, 4.451, 4.407], [-3.775, 4.451, 4.406], [0.002, -0.0, 4.405], [2.517, 3.562, 4.406], [1.258, 4.452, 4.408], [-0.001, 3.56, 4.406], [3.778, 4.451, 4.406], [-2.517, 3.558, 4.408], [-1.258, 1.779, 5.666], [1.261, 1.779, 5.666], [-0.002, 6.233, 5.664], [-2.518, 2.67, 5.667], [1.257, 5.342, 5.667], [0.002, 2.671, 5.665], [-1.26, 5.34, 5.667], [2.517, 2.672, 5.664], [3.777, 4.451, 6.926], [5.038, 3.56, 6.924], [2.516, 3.562, 6.923], [-2.518, 3.557, 6.926], [1.258, 4.454, 6.926], [1.262, 0.892, 6.927], [0.0, 3.56, 6.925], [-1.26, 4.451, 6.927], [2.518, 2.67, 8.186], [-0.0, 6.229, 8.188], [-1.258, 1.785, 8.185], [1.26, 5.346, 8.188], [0.001, 2.669, 8.189], [1.259, 1.785, 8.189], [-2.518, 2.669, 8.19], [-1.26, 5.344, 8.191], [2.513, 3.581, 9.422], [1.256, 4.438, 9.419], [0.004, 0.019, 9.422], [0.002, 3.576, 9.422], [-1.256, 4.431, 9.422], [3.777, 4.43, 9.415], [-3.775, 4.436, 9.421], [-2.517, 3.581, 9.42], [2.498, 2.955, 10.324], [-1.244, 1.504, 10.312], [0.017, 6.542, 10.34], [1.243, 5.029, 10.34], [0.006, 2.996, 10.347], [1.252, 1.461, 10.344], [-1.246, 5.01, 10.348], [-2.524, 2.999, 10.344], [3.286, 4.092, 12.751], [0.424, 5.345, 13.605], [0.422, 2.876, 13.596], [-2.681, 4.112, 14.791], [-0.679, 6.415, 15.574], [-0.69, 1.81, 15.552], [1.401, 4.111, 16.592], [2.605, 1.864, 19.384], [-0.252, 0.629, 18.473], [0.372, 4.226, 20.44], [-2.487, 2.994, 19.544], [-4.227, 1.965, 23.328], [2.813, 0.707, 24.105]]}}], "notes_on_the_results": {"notes": ["the search could add or remove atoms at the chemical potentials given, as if from a reservoir, and the interface energy includes what that gained; had the two crystals been their only source, with pure elements left over, the same cells would give 0.12 J/m², or less if those elements reacted in turn"]}, "run_times": ["structure search with the learned potential PET-MAD, 3 runs (114 to 150 atoms): 747 to 1,161 s each on 16 vCPUs (AMD EPYC).", "r²SCAN relaxation in our DFT code, 3 runs (114 to 150 atoms): 71 to 168 s each on 16 vCPUs (AMD EPYC, Intel Xeon).", "r²SCAN single point in our DFT code, 3 runs (114 to 150 atoms): 139 to 269 s each on 16 vCPUs (AMD EPYC, Intel Xeon)."]}